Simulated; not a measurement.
{"formula": "Mn2FeMoO6", "space_group": "P1", "property": "magnetic ground state among collinear orders", "method": {"name": "r²SCAN+U (U = 1.7 eV on Mn, 2.5 eV on Fe and 2.7 eV on Mo)", "program": "dft", "known_error": "On oxides and halides with a U in our tests, it told rightly whether a magnet has a net moment or is an antiferromagnet in 158 of 184, missed measured ordered moments by 0.3 μB on average, and gave an order to 10 of 11 that really have none."}, "notes": ["The moments are spins alone, and a site's is that within a sphere whose radius is about 0.4 of its atom's shortest bond. That holds only a third to three quarters of a 4d or 5d ion's spin.", "A label such as Mn2 counts that element's sites, in the structure's order.", "The gap in r²SCAN+U may be too narrow, but a U on Mo or W can also open a gap in a crystal that is really a metal.", "With a U, an order of the d orbitals can distort a crystal far more than it really does."], "caution": "Some of these results are doubtful; see the notes after them.", "values": {"magnetic_order": "ferrimagnetic", "kind_of_order_is_decided_in_this_method": true, "net_moment_μB_per_formula_unit": 4.0, "magnetisation_T": 0.42, "site_moments_μB": {"Mn2": 4.09, "Mn1": -4.07, "Fe": 3.88, "Mo": -0.41, "O3": 0.04, "O5": 0.05, "O4": 0.12, "O6": 0.14, "O1": 0.1}, "list_of_orders": [{"order": "the ground state's order (spins opposed in all of the Fe–Mn1 pairs at 3.09 Å, none of the Fe–Mn2 pairs at 3.10 Å, all of the Fe–Mn1 pairs at 3.35 Å and all at 3.42 Å)", "energy_meV_per_magnetic_atom": -55}, {"order": "spins opposed in none of the Fe–Mn1 pairs at 3.09 Å, half of the Fe–Mn2 pairs at 3.10 Å, all of the Fe–Mn1 pairs at 3.35 Å and half at 3.42 Å", "energy_meV_per_magnetic_atom": -48}, {"order": "spins opposed in all of the Fe–Mn1 pairs at 3.09 Å, half of the Fe–Mn2 pairs at 3.10 Å, none of the Fe–Mn1 pairs at 3.35 Å and all at 3.42 Å", "energy_meV_per_magnetic_atom": -46}, {"order": "Fe opposed to Mn (spins opposed in all of the Fe–Mn1 pairs at 3.09 Å, all of the Fe–Mn2 pairs at 3.10 Å, all of the Fe–Mn1 pairs at 3.35 Å and all at 3.42 Å)", "energy_meV_per_magnetic_atom": -13.3}, {"order": "parallel spins on Mn2, Mn1 and Fe with Mo opposed", "energy_meV_per_magnetic_atom": 0}]}, "measured": ["Measured on Mn2FeMoO6 (R3): ordered moment 3.4 μB (for Fe, 10 K, powder neutron diffraction).", "Measured on Mn2FeMoO6 (R3): ordered moment 1.1 μB (for Mo, 10 K, powder neutron diffraction)."], "structure": {"cell": {"a": 5.227, "b": 5.237, "c": 5.523, "alpha": 90.73, "beta": 118.04, "gamma": 119.35}, "sites": [["Mn", "1a", 0, 0, 0], ["Mn", "1a", 0.001, 0.4873, 0.5046], ["Fe", "1a", 0.4539, 0.2217, 0.6693], ["Mo", "1a", 0.4357, 0.7104, 0.1523], ["O", "1a", 0.2652, 0.3296, 0.8562], ["O", "1a", 0.2647, 0.428, 0.3501], ["O", "1a", 0.5112, 0.071, 0.3602], ["O", "1a", 0.5166, 0.9304, 0.8625], ["O", "1a", 0.8862, 0.8158, 0.3556], ["O", "1a", 0.9314, 0.5858, 0.8676]], "relaxed_in": "r²SCAN+U (U = 1.7 eV on Mn, 2.5 eV on Fe and 2.7 eV on Mo)", "starting_structure": "a calculated one from the Open Quantum Materials Database"}, "ground_state": {"method": "r²SCAN+U", "program": "dft", "energy_above_hull_meV_per_atom": 68}, "notes_on_the_results": {"notes": ["By their coarse meshes of k-points, the list's energies can be several meV off.", "The crystal's relaxation began in space group R3 with 10 atoms in the primitive cell, and didn't keep that symmetry.", "Spins are opposed in all of the Fe–Mn1 pairs at 3.10 Å and in none of the Fe–Mn2 pairs at 3.19 Å. The pairs that O bridges at over 140° are Fe–O–Mo at 3.80 to 3.90 Å (143°), all opposed.", "This is the lowest state found from 75 collinear starts. The list's distances and energies, per Mn or Fe atom, are from rougher runs with fewer k-points, on the structure relaxed from parallel spins. With the two compared states relaxed and with the full k-points, this state lies 64 meV per Mn or Fe atom below the state whose large Mn and Fe spins are parallel. The list leaves out further states, from −40 up.", "The electrons with a U may settle in several states, and this is the lowest that a search found in this cell. The orbitals with a U have less symmetry than the starting structure, and the atoms were free to follow. A run that starts from free atoms' orbitals, with high parallel spins, ends instead in a metal. Before DFT's relaxation, which may have begun from a structure that a learned potential had relaxed, that lies 9 meV per atom above the lowest state that a search of the orbitals finds."]}}